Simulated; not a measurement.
{"series": "Ag adatoms at a B step (with a triangular microfacet) of metals' close-packed faces", "what_changes": "the substrate's metal", "about": "These values are gathered from the members' own records, and the series may have further members that aren't given here. A pair of members is compared in the methods that have both. The methods disagree on it if two put it in opposite orders, each by more than any stated margin, and it's otherwise too close to tell if one is within that margin. Signs are counted likewise. A percentage is null where the mean size is within the margin. Agreement between methods doesn't show that they're right.", "quantities": [{"quantity": "barrier for hopping along the step's foot, in eV", "methods_and_checks": ["Plane-wave PAW in the DFT code. Sites and paths were searched on a learned potential that was corrected to each member's first method, and were converged in every semilocal one, while any hybrid's values are single points. The steps lie only four to six rows apart, and wider terraces weren't tried. That, the slab's thinness and its k-mesh can each move a small value by a large part of itself. A barrier for hopping is the highest saddle on the lowest route that was found from the adatom's lowest site to a copy of it, less that site's energy. Against 5 measured barriers along steps, r²SCAN+rVV10's median error is 35% (0.27 eV), and against 10 measured Ehrlich–Schwoebel barriers it is 0.15 eV (120% of their mean size), with 0.68 eV the worst. PBEsol's are 39% and 136%, and RPBE's 30% and 98%. Always guessing the median measured value would err by 18% and 0.05 eV (44%), so both miss our marks. It was noticed afterwards that one measured descent probably counts from a trap at the step's brink. Counted so, r²SCAN+rVV10's median error falls to 0.10 eV (85%), which still misses. Real steps have kinks, at which descent can be easier."], "members": [{"member": "Mg(0001)", "note": "Its own record lists a doubt, and the adatom is only metastable on the surface.", "r²SCAN+rVV10": 0.257, "PBEsol": 0.264, "RPBE": 0.228}, {"member": "Al(111)", "r²SCAN+rVV10": 0.469, "PBEsol": 0.468, "RPBE": 0.367}, {"member": "Ti(0001)", "note": "Its own record lists a doubt.", "PBEsol": 0.192, "r²SCAN+rVV10": 0.335, "RPBE": 0.16}, {"member": "Co(0001)", "RPBE": 0.235, "r²SCAN+rVV10": 0.221}, {"member": "fcc Co(111)", "RPBE": 0.231, "r²SCAN+rVV10": 0.23}, {"member": "Ni(111)", "RPBE": 0.255, "r²SCAN+rVV10": 0.315}, {"member": "Cu(111)", "r²SCAN+rVV10": 0.302, "PBEsol": 0.316, "RPBE": 0.245}, {"member": "Zn(0001)", "r²SCAN+rVV10": 0.297, "PBEsol": 0.308, "RPBE": 0.26}, {"member": "Zr(0001)", "note": "Its own record lists a doubt.", "PBEsol": 0.26, "r²SCAN+rVV10": 0.318, "RPBE": 0.282}, {"member": "Ru(0001)", "note": "Its own record lists a doubt.", "PBEsol": 0.431, "r²SCAN+rVV10": 0.392, "RPBE": 0.319}, {"member": "Rh(111)", "note": "Its own record lists a doubt.", "PBEsol": 0.46, "r²SCAN+rVV10": 0.42, "RPBE": 0.337}, {"member": "Pd(111)", "note": "Its own record lists a doubt.", "PBEsol": 0.38, "r²SCAN+rVV10": 0.374, "RPBE": 0.291}, {"member": "Ag(111)", "r²SCAN+rVV10": 0.322, "PBEsol": 0.341, "RPBE": 0.242}, {"member": "Hf(0001)", "note": "Its own record lists a doubt.", "PBEsol": 0.291, "r²SCAN+rVV10": 0.363, "RPBE": 0.315}, {"member": "Re(0001)", "r²SCAN+rVV10": 0.38, "PBEsol": 0.409, "RPBE": 0.327}, {"member": "Os(0001)", "r²SCAN+rVV10": 0.389, "PBEsol": 0.44, "RPBE": 0.312}, {"member": "Ir(111)", "note": "Its own record lists a doubt.", "r²SCAN+rVV10": 0.413, "PBEsol": 0.462, "RPBE": 0.315}, {"member": "Pt(111)", "note": "Its own record lists a doubt.", "PBEsol": 0.345, "r²SCAN+rVV10": 0.319, "RPBE": 0.229}, {"member": "Au(111)", "r²SCAN+rVV10": 0.28, "PBEsol": 0.302, "RPBE": 0.184}], "agreement": {"margin": 0.02, "RPBE against r²SCAN+rVV10": {"on_each_member's_sign": {"agree": 19, "disagree": 0}, "on_each_pair's_order": {"agree": 112, "disagree": 10, "too_close_to_tell": 49}, "mean_difference": -0.0664, "mean_absolute_difference_as_percent_of_the_mean_size": 20.2, "mean_absolute_difference_in_changes_between_members_as_percent_of_their_mean_size": 59.7}, "PBEsol against r²SCAN+rVV10": {"on_each_member's_sign": {"agree": 16, "disagree": 0}, "on_each_pair's_order": {"agree": 84, "disagree": 9, "too_close_to_tell": 27}, "mean_difference": 0.00244, "mean_absolute_difference_as_percent_of_the_mean_size": 10.4, "mean_absolute_difference_in_changes_between_members_as_percent_of_their_mean_size": 77.0}}}, {"quantity": "Ehrlich–Schwoebel barrier, by a hop, in eV", "methods_and_checks": ["Plane-wave PAW in the DFT code. Sites and paths were searched on a learned potential that was corrected to each member's first method, and were converged in every semilocal one, while any hybrid's values are single points. The steps lie only four to six rows apart, and wider terraces weren't tried. That, the slab's thinness and its k-mesh can each move a small value by a large part of itself. An Ehrlich–Schwoebel barrier is the descent's saddle less that of the terrace's hop. Against 5 measured barriers along steps, r²SCAN+rVV10's median error is 35% (0.27 eV), and against 10 measured Ehrlich–Schwoebel barriers it is 0.15 eV (120% of their mean size), with 0.68 eV the worst. PBEsol's are 39% and 136%, and RPBE's 30% and 98%. Always guessing the median measured value would err by 18% and 0.05 eV (44%), so both miss our marks. It was noticed afterwards that one measured descent probably counts from a trap at the step's brink. Counted so, r²SCAN+rVV10's median error falls to 0.10 eV (85%), which still misses. Real steps have kinks, at which descent can be easier."], "members": [{"member": "Mg(0001)", "note": "Its own record lists a doubt, and the adatom is only metastable on the surface.", "r²SCAN+rVV10": 0.177, "PBEsol": 0.187, "RPBE": 0.011}, {"member": "Al(111)", "r²SCAN+rVV10": 0.133, "PBEsol": 0.159, "RPBE": 0.001}, {"member": "Ti(0001)", "note": "Its own record lists a doubt.", "PBEsol": 0.798, "r²SCAN+rVV10": 0.516, "RPBE": 0.5}, {"member": "Co(0001)", "RPBE": 0.351, "r²SCAN+rVV10": 0.445}, {"member": "fcc Co(111)", "RPBE": 0.372, "r²SCAN+rVV10": 0.45}, {"member": "Ni(111)", "RPBE": 0.363, "r²SCAN+rVV10": 0.505}, {"member": "Cu(111)", "r²SCAN+rVV10": 0.416, "PBEsol": 0.395, "RPBE": 0.248}, {"member": "Zn(0001)", "r²SCAN+rVV10": -0.089, "PBEsol": -0.071, "RPBE": -0.117}, {"member": "Zr(0001)", "note": "Its own record lists a doubt.", "PBEsol": 0.707, "r²SCAN+rVV10": 0.605, "RPBE": 0.512}, {"member": "Ru(0001)", "note": "Its own record lists a doubt.", "PBEsol": 0.535, "r²SCAN+rVV10": 0.561, "RPBE": 0.42}, {"member": "Rh(111)", "note": "Its own record lists a doubt.", "PBEsol": 0.425, "r²SCAN+rVV10": 0.474, "RPBE": 0.309}, {"member": "Pd(111)", "note": "Its own record lists a doubt.", "PBEsol": 0.491, "r²SCAN+rVV10": 0.515, "RPBE": 0.35}, {"member": "Ag(111)", "r²SCAN+rVV10": 0.339, "PBEsol": 0.307, "RPBE": 0.169}, {"member": "Hf(0001)", "note": "Its own record lists a doubt.", "PBEsol": 0.674, "r²SCAN+rVV10": 0.645, "RPBE": 0.533}, {"member": "Re(0001)", "r²SCAN+rVV10": 0.275, "PBEsol": 0.268, "RPBE": 0.196}, {"member": "Os(0001)", "r²SCAN+rVV10": 0.366, "PBEsol": 0.329, "RPBE": 0.253}, {"member": "Ir(111)", "note": "Its own record lists a doubt.", "r²SCAN+rVV10": 0.258, "PBEsol": 0.19, "RPBE": 0.125}, {"member": "Pt(111)", "note": "Its own record lists a doubt.", "PBEsol": 0.23, "r²SCAN+rVV10": 0.305, "RPBE": 0.149}, {"member": "Au(111)", "r²SCAN+rVV10": 0.215, "PBEsol": 0.171, "RPBE": 0.078}], "agreement": {"margin": 0.02, "RPBE against r²SCAN+rVV10": {"on_each_member's_sign": {"agree": 17, "disagree": 0, "too_close_to_tell": 2}, "on_each_pair's_order": {"agree": 153, "disagree": 6, "too_close_to_tell": 12}, "mean_difference": -0.12, "mean_absolute_difference_as_percent_of_the_mean_size": 31.4, "mean_absolute_difference_in_changes_between_members_as_percent_of_their_mean_size": 24.6}, "PBEsol against r²SCAN+rVV10": {"on_each_member's_sign": {"agree": 16, "disagree": 0}, "on_each_pair's_order": {"agree": 109, "disagree": 5, "too_close_to_tell": 6}, "mean_difference": 0.00525, "mean_absolute_difference_as_percent_of_the_mean_size": 14.4, "mean_absolute_difference_in_changes_between_members_as_percent_of_their_mean_size": 35.6}}}, {"quantity": "Ehrlich–Schwoebel barrier, by exchange, in eV", "methods_and_checks": ["Plane-wave PAW in the DFT code. Sites and paths were searched on a learned potential that was corrected to each member's first method, and were converged in every semilocal one, while any hybrid's values are single points. The steps lie only four to six rows apart, and wider terraces weren't tried. That, the slab's thinness and its k-mesh can each move a small value by a large part of itself. An Ehrlich–Schwoebel barrier is the descent's saddle less that of the terrace's hop. Against 5 measured barriers along steps, r²SCAN+rVV10's median error is 35% (0.27 eV), and against 10 measured Ehrlich–Schwoebel barriers it is 0.15 eV (120% of their mean size), with 0.68 eV the worst. PBEsol's are 39% and 136%, and RPBE's 30% and 98%. Always guessing the median measured value would err by 18% and 0.05 eV (44%), so both miss our marks. It was noticed afterwards that one measured descent probably counts from a trap at the step's brink. Counted so, r²SCAN+rVV10's median error falls to 0.10 eV (85%), which still misses. Real steps have kinks, at which descent can be easier."], "members": [{"member": "Mg(0001)", "note": "Its own record lists a doubt, and the adatom is only metastable on the surface.", "r²SCAN+rVV10": -0.116, "PBEsol": -0.11, "RPBE": -0.095}, {"member": "Al(111)", "r²SCAN+rVV10": 0.001, "PBEsol": -0.044, "RPBE": 0.006}, {"member": "Ti(0001)", "note": "Its own record lists a doubt.", "PBEsol": 0.373, "r²SCAN+rVV10": 0.273, "RPBE": 0.444}, {"member": "Co(0001)", "RPBE": 0.688, "r²SCAN+rVV10": 0.311}, {"member": "fcc Co(111)", "RPBE": 0.681, "r²SCAN+rVV10": 0.349}, {"member": "Ni(111)", "RPBE": 0.583, "r²SCAN+rVV10": 0.568}, {"member": "Cu(111)", "r²SCAN+rVV10": 0.26, "PBEsol": 0.24, "RPBE": 0.299}, {"member": "Zn(0001)", "r²SCAN+rVV10": -0.148, "PBEsol": -0.154, "RPBE": -0.117}, {"member": "Zr(0001)", "note": "Its own record lists a doubt.", "PBEsol": 0.406, "r²SCAN+rVV10": 0.382, "RPBE": 0.495}, {"member": "Rh(111)", "note": "Its own record lists a doubt.", "PBEsol": 0.871, "r²SCAN+rVV10": 0.762, "RPBE": 0.859}, {"member": "Pd(111)", "note": "Its own record lists a doubt.", "PBEsol": 0.439, "r²SCAN+rVV10": 0.38, "RPBE": 0.384}, {"member": "Ag(111)", "r²SCAN+rVV10": 0.119, "PBEsol": 0.151, "RPBE": 0.107}, {"member": "Hf(0001)", "note": "Its own record lists a doubt.", "PBEsol": 0.648, "r²SCAN+rVV10": 0.724, "RPBE": 0.87}, {"member": "Au(111)", "r²SCAN+rVV10": 0.192, "PBEsol": 0.244, "RPBE": 0.194}], "agreement": {"margin": 0.02, "RPBE against r²SCAN+rVV10": {"on_each_member's_sign": {"agree": 13, "disagree": 0, "too_close_to_tell": 1}, "on_each_pair's_order": {"agree": 80, "disagree": 7, "too_close_to_tell": 4}, "mean_difference": 0.0958, "mean_absolute_difference_as_percent_of_the_mean_size": 29.8, "mean_absolute_difference_in_changes_between_members_as_percent_of_their_mean_size": 40.7}, "PBEsol against r²SCAN+rVV10": {"on_each_member's_sign": {"agree": 10, "disagree": 0, "too_close_to_tell": 1}, "on_each_pair's_order": {"agree": 52, "disagree": 0, "too_close_to_tell": 3}, "mean_difference": 0.0214, "mean_absolute_difference_as_percent_of_the_mean_size": 15.8, "mean_absolute_difference_in_changes_between_members_as_percent_of_their_mean_size": 19.5}}}, {"quantity": "energy at the step's foot, from the terrace, in eV", "methods_and_checks": ["Plane-wave PAW in the DFT code. Sites and paths were searched on a learned potential that was corrected to each member's first method, and were converged in every semilocal one, while any hybrid's values are single points. The steps lie only four to six rows apart, and wider terraces weren't tried. That, the slab's thinness and its k-mesh can each move a small value by a large part of itself. It is negative where the step's foot binds the adatom more strongly than the terrace does. It wasn't checked against measurements."], "members": [{"member": "Mg(0001)", "note": "Its own record lists a doubt, and the adatom is only metastable on the surface.", "r²SCAN+rVV10": -0.71, "PBEsol": -0.721, "RPBE": -0.531}, {"member": "Al(111)", "r²SCAN+rVV10": -0.754, "PBEsol": -0.767, "RPBE": -0.542}, {"member": "Ti(0001)", "note": "Its own record lists a doubt.", "PBEsol": -0.226, "r²SCAN+rVV10": -0.358, "RPBE": -0.173}, {"member": "Co(0001)", "RPBE": -0.255, "r²SCAN+rVV10": -0.397}, {"member": "fcc Co(111)", "RPBE": -0.227, "r²SCAN+rVV10": -0.393}, {"member": "Ni(111)", "RPBE": -0.35, "r²SCAN+rVV10": -0.529}, {"member": "Cu(111)", "r²SCAN+rVV10": -0.568, "PBEsol": -0.569, "RPBE": -0.362}, {"member": "Zn(0001)", "r²SCAN+rVV10": -0.922, "PBEsol": -0.913, "RPBE": -0.653}, {"member": "Zr(0001)", "note": "Its own record lists a doubt.", "PBEsol": -0.324, "r²SCAN+rVV10": -0.363, "RPBE": -0.205}, {"member": "Ru(0001)", "note": "Its own record lists a doubt.", "PBEsol": -0.45, "r²SCAN+rVV10": -0.426, "RPBE": -0.256}, {"member": "Rh(111)", "note": "Its own record lists a doubt.", "PBEsol": -0.584, "r²SCAN+rVV10": -0.579, "RPBE": -0.371}, {"member": "Pd(111)", "note": "Its own record lists a doubt.", "PBEsol": -0.602, "r²SCAN+rVV10": -0.647, "RPBE": -0.407}, {"member": "Ag(111)", "r²SCAN+rVV10": -0.558, "PBEsol": -0.548, "RPBE": -0.32}, {"member": "Hf(0001)", "note": "Its own record lists a doubt.", "PBEsol": -0.302, "r²SCAN+rVV10": -0.335, "RPBE": -0.158}, {"member": "Re(0001)", "r²SCAN+rVV10": -0.378, "PBEsol": -0.41, "RPBE": -0.208}, {"member": "Os(0001)", "r²SCAN+rVV10": -0.401, "PBEsol": -0.445, "RPBE": -0.23}, {"member": "Ir(111)", "note": "Its own record lists a doubt.", "r²SCAN+rVV10": -0.547, "PBEsol": -0.571, "RPBE": -0.332}, {"member": "Pt(111)", "note": "Its own record lists a doubt.", "PBEsol": -0.565, "r²SCAN+rVV10": -0.586, "RPBE": -0.343}, {"member": "Au(111)", "r²SCAN+rVV10": -0.587, "PBEsol": -0.567, "RPBE": -0.331}], "agreement": {"margin": 0.02, "RPBE against r²SCAN+rVV10": {"on_each_member's_sign": {"agree": 19, "disagree": 0}, "on_each_pair's_order": {"agree": 144, "disagree": 1, "too_close_to_tell": 26}, "mean_difference": 0.199, "mean_absolute_difference_as_percent_of_the_mean_size": 37.7, "mean_absolute_difference_in_changes_between_members_as_percent_of_their_mean_size": 23.8}, "PBEsol against r²SCAN+rVV10": {"on_each_member's_sign": {"agree": 16, "disagree": 0}, "on_each_pair's_order": {"agree": 100, "disagree": 1, "too_close_to_tell": 19}, "mean_difference": 0.00969, "mean_absolute_difference_as_percent_of_the_mean_size": 5.3, "mean_absolute_difference_in_changes_between_members_as_percent_of_their_mean_size": 23.6}}}, {"quantity": "adsorption energy at the step's foot, in eV", "methods_and_checks": ["Plane-wave PAW in the DFT code. Sites and paths were searched on a learned potential that was corrected to each member's first method, and were converged in every semilocal one, while any hybrid's values are single points. The steps lie only four to six rows apart, and wider terraces weren't tried. That, the slab's thinness and its k-mesh can each move a small value by a large part of itself. An adsorption energy is from the clean slab and the free atom, and is negative where the atom binds. Against 26 measured adsorption energies of metal atoms, nearly all on metals, r²SCAN+rVV10's median error is 26% (0.53 eV; always guessing the measured median gives 15%), and it binds too strongly in 21. That misses our mark of 10%."], "members": [{"member": "Mg(0001)", "note": "Its own record lists a doubt, and the adatom is only metastable on the surface.", "r²SCAN+rVV10": -3.029, "PBEsol": -3.097, "RPBE": -2.279}, {"member": "Al(111)", "r²SCAN+rVV10": -3.06, "PBEsol": -3.18, "RPBE": -2.213}, {"member": "Ti(0001)", "note": "Its own record lists a doubt.", "PBEsol": -3.516, "r²SCAN+rVV10": -3.421, "RPBE": -2.603}, {"member": "Co(0001)", "RPBE": -2.217, "r²SCAN+rVV10": -3.205}, {"member": "fcc Co(111)", "RPBE": -2.211, "r²SCAN+rVV10": -3.286}, {"member": "Ni(111)", "RPBE": -2.275, "r²SCAN+rVV10": -3.248}, {"member": "Cu(111)", "r²SCAN+rVV10": -3.27, "PBEsol": -3.181, "RPBE": -2.186}, {"member": "Zn(0001)", "r²SCAN+rVV10": -2.777, "PBEsol": -2.766, "RPBE": -1.8}, {"member": "Zr(0001)", "note": "Its own record lists a doubt.", "PBEsol": -3.549, "r²SCAN+rVV10": -3.528, "RPBE": -2.692}, {"member": "Ru(0001)", "note": "Its own record lists a doubt.", "PBEsol": -3.361, "r²SCAN+rVV10": -3.395, "RPBE": -2.36}, {"member": "Rh(111)", "note": "Its own record lists a doubt.", "PBEsol": -3.34, "r²SCAN+rVV10": -3.409, "RPBE": -2.316}, {"member": "Pd(111)", "note": "Its own record lists a doubt.", "PBEsol": -3.279, "r²SCAN+rVV10": -3.392, "RPBE": -2.267}, {"member": "Ag(111)", "r²SCAN+rVV10": -2.973, "PBEsol": -2.88, "RPBE": -1.894}, {"member": "Hf(0001)", "note": "Its own record lists a doubt.", "PBEsol": -3.626, "r²SCAN+rVV10": -3.678, "RPBE": -2.753}, {"member": "Re(0001)", "r²SCAN+rVV10": -3.36, "PBEsol": -3.347, "RPBE": -2.355}, {"member": "Os(0001)", "r²SCAN+rVV10": -3.449, "PBEsol": -3.42, "RPBE": -2.397}, {"member": "Ir(111)", "note": "Its own record lists a doubt.", "r²SCAN+rVV10": -3.52, "PBEsol": -3.436, "RPBE": -2.396}, {"member": "Pt(111)", "note": "Its own record lists a doubt.", "PBEsol": -3.349, "r²SCAN+rVV10": -3.511, "RPBE": -2.332}, {"member": "Au(111)", "r²SCAN+rVV10": -3.137, "PBEsol": -3.015, "RPBE": -1.971}], "agreement": {"margin": 0.02, "all methods": {"on_each_member's_sign": {"agree": 19, "disagree": 0}, "on_each_pair's_order": {"agree": 136, "disagree": 18, "too_close_to_tell": 17}}, "RPBE against r²SCAN+rVV10": {"on_each_member's_sign": {"agree": 19, "disagree": 0}, "on_each_pair's_order": {"agree": 136, "disagree": 18, "too_close_to_tell": 17}, "mean_difference": 1.01, "mean_absolute_difference_as_percent_of_the_mean_size": 30.5, "mean_absolute_difference_in_changes_between_members_as_percent_of_their_mean_size": 55.3}, "PBEsol against r²SCAN+rVV10": {"on_each_member's_sign": {"agree": 16, "disagree": 0}, "on_each_pair's_order": {"agree": 99, "disagree": 7, "too_close_to_tell": 14}, "mean_difference": 0.0354, "mean_absolute_difference_as_percent_of_the_mean_size": 2.2, "mean_absolute_difference_in_changes_between_members_as_percent_of_their_mean_size": 33.4}}}]}